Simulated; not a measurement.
{"formula": "Ge3Sb4O12", "space_group": "I-43d", "property": "Mössbauer parameters", "of": {"nucleus": "121Sb"}, "method": {"name": "r²SCAN", "program": "dft", "known_error": "In our tests its isomer shifts missed 16 measured ones by 0.5 mm/s on average, and its quadrupole couplings missed 83 measured ones of various elements, three of them Sb's, by 10% in the median."}, "notes": ["The parameters are for atoms at rest. Velocities are for the γ ray of 37.13 keV. The coupling is eQVzz, for the ground level's tabulated quadrupole moment Q of −543 mb (Stone, IAEA, INDC(NDS)-0833, 2021).", "The isomer shift is against InSb, from the density at the nucleus by a straight line that is fitted to the measured shifts of 16 sites. In our tests that line put InSb itself at +0.47 mm/s, and not at zero. How well it ranks similar crystals hasn't been tested.", "Spin–orbit coupling is left out, which can move the gradients at and beside Sb. In our tests it moved some heavy elements' by next to nothing, and Bi's in Bi₂Se₃ by over half.", "The remaining notes are on the crystal's structure and ground state.", "The gap in r²SCAN is typically 20 to 30% too narrow, by our tests."], "values": {"sites": {"Sb": {"isomer_shift_mm_per_s": -5.38, "quadrupole_coupling_mm_per_s": 16.09, "Vzz_1e21_V_per_m2": -36.7, "asymmetry": 0, "Vzz_axis": "along ⟨111⟩"}}}, "structure": {"cell": {"a": 10.553}, "sites": [["Ge", "12a", 0.375, 0, 0.25], ["Sb", "16c", 0.0979, 0.0979, 0.0979], ["O", "48e", 0.0337, 0.1189, 0.6786]], "relaxed_in": "r²SCAN", "starting_structure": "a calculated one from the Materials Project"}, "ground_state": {"method": "r²SCAN", "program": "dft", "energy_above_hull_meV_per_atom": 8, "magnetic_order": "none"}, "notes_on_the_results": {"notes": ["By Löwdin's projections, Sb's valence shell holds 1.73 s and 1.76 p electrons, of which the p orbital along the axis of Vzz holds 0.78 electrons, and the two across it 0.49 each on average. These counts move charge from anions to cations, so they compare only between sites with like neighbours, and to about 0.03 electron. In our tests such counts followed large changes of a gradient, but not always those of about 10%. In a few test crystals an s electron was worth about −19 mm/s of shift, and a p electron +1."]}, "run_times": {"this_property": ["r²SCAN single point with electric field gradients (38 atoms, 4×4×4 k-mesh): 33 s on 4 vCPUs (AMD EPYC).", "r²SCAN single point (38 atoms, 4×4×4 k-mesh): 40 s on 4 vCPUs (AMD EPYC).", "Together these used 4.9 vCPU-minutes."]}}